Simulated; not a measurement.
{"formula": "USi2", "space_group": "I4_1/amd", "property": "relaxed structure and ground state", "method": {"name": "SCAN", "program": "VASP 6.6.1", "in_general": "The crystal is relaxed with density functional theory in VASP, a plane-wave PAW code, using SCAN, a meta-GGA functional, with spin. DFT starts from a learned potential's guess (PET-MAD or PET-OMat) where that lies near the starting structure, and from the starting structure too where the guess goes far. A few collinear magnetic orders are tried wherever a moment survives, and the relaxation keeps the starting symmetry unless such an order lowers it. All this is at 0 K, for perfectly ordered crystals, without zero-point energy, spin–orbit coupling, a Hubbard U or long-range dispersion forces. VASP gives the energies, forces and stresses, and our own optimiser moves the atoms and the cell, with the stress corrected for the finite cutoff.", "caveats": ["The moments on uranium are the spins alone, without the orbital moment, which opposes the spin and is usually as large or larger. The real moments on uranium, and their order, may be quite different, and in many such metals they vanish.", "Spin–orbit coupling, which is left out, splits the 5f bands of uranium, and DFT can miss strong correlation in them, so the real states at the Fermi level may be quite different.", "In our first four compounds of uranium, SCAN in VASP lay unusually far from r²SCAN, by 0.6 to 0.9 eV per U and 3 to 5% in volume. We haven't checked whether that comes from the functional or from its PAW file, which was made for PBE.", "Real samples usually lack some of their Si. This is the ideal structure, with none missing."]}, "notes": ["The moments on uranium are the spins alone, without the orbital moment, which opposes the spin and is usually as large or larger. The real moments on uranium, and their order, may be quite different, and in many such metals they vanish.", "Uranium has no stable isotope, so this crystal is radioactive."], "caution": "Some of these results are doubtful; see the notes after them.", "structure": {"origin_choice": 2, "cell": {"a": 3.89, "c": 13.995}, "sites": [["U", "4a", 0, 0.75, 0.125], ["Si", "8e", 0, 0.25, 0.293]], "relaxed_in": "SCAN", "starting_structure": "a calculated one from the Materials Project", "before_relaxation": {"space_group": "I4_1/amd", "origin_choice": 2, "cell": {"a": 3.86, "c": 14.062}, "sites": [["U", "4a", 0, 0.75, 0.125], ["Si", "8e", 0, 0.25, 0.2934]]}}, "values": {"volume_Å3_per_atom": 17.65, "density_g_per_cm3": 9.23, "formation_energy_eV_per_atom": -0.178, "band_gap_eV": 0.0, "magnetic_order": "antiferromagnetic", "net_spin_moment_μB_per_formula_unit": 0.0, "largest_atomic_spin_moment_μB": 2.01}, "notes_on_the_results": {"notes": ["Relaxed USi₂: space group I4_1/amd, 6 atoms in the primitive cell, 17.65 Å³ per atom, 9.23 g/cm³", "Neighbours: U has 12 Si (8 at 2.98 and 4 at 3.05 Å). Si has 3 Si (2 at 2.29 and 1 at 2.30 Å) and 6 U (4 at 2.98 and 2 at 3.05 Å). The shortest U–U distance is 3.89 Å.", "Formation energy: −0.178 eV per atom, from α-U (space group Cmcm) and Si (space group Fd-3m).", "Magnetism: antiferromagnetic, with no net moment. Spins are opposed in all of the U–U pairs at 3.89 Å and in half at 4.00 Å. The spins form (110) layers 1.4 Å apart, two up and two down. The moments within atomic spheres, whose radii are about 0.4 of each atom's shortest bond and so grow with it, are U ±2.01 μB.", "This is the lowest state found from eight collinear starts. On the structure relaxed from parallel spins, rougher runs with fewer k-points give the states these energies in meV per U, by the share of U–U pairs that are opposed: this order (all at 3.91 Å, half at 3.97 Å, none at 5.53 Å and half at 5.57 Å), −129; none at 3.91 Å, all at 3.97 Å, none at 5.53 Å and all at 5.57 Å, −110; half at 3.91 Å, 3/4 at 3.97 Å, half at 5.53 Å and half at 5.57 Å, −102; half at 3.91 Å, 3/4 at 3.97 Å, all at 5.53 Å and 1/4 at 5.57 Å, −92; parallel, 0. With each relaxed and with the full k-points, this state lies 128 meV per U below parallel spins. The list leaves out further states, from −47 up.", "The fillings of the 5f orbitals in these states weren't compared, so some of the difference between them may not be a coupling of the spins. A test from parallel spins can end in the filling that they have here, and so can't rule that out.", "Band gap (SCAN): none, so it is a metal. The density of states at the Fermi level, averaged over about 0.1 eV, is 1.28 per eV per atom. Spin–orbit coupling, which is left out, splits the 5f bands of uranium, and DFT can miss strong correlation in them, so the real states at the Fermi level may be quite different."]}, "run_times": {"this_calculation": ["VASP, SCAN single point, 10 runs: from 61 s (6 atoms, 243 k-points, light settings) to 8.6 min (12 atoms, 128 k-points, spin-polarised, light settings) on 4 vCPUs, summing to 33 min.", "VASP, SCAN single point, 6 runs (spin-polarised): from 2.9 min (12 atoms, 128 k-points, light settings) to 25 min (24 atoms, 108 k-points, light settings) on 16 vCPUs, summing to 48 min.", "The learned potential PET-OMat, finite-difference Hessian to precondition DFT's relaxation, 4 runs: from 9 s to 14 s (both of those: 6 atoms) on 4 vCPUs (AMD EPYC), summing to 43 s.", "VASP, SCAN relaxation, 4 runs (spin-polarised): from 2.9 min (6 atoms, 400 k-points, 3 steps) to 9.8 min (12 atoms, 120 k-points, 4 steps) on 16 vCPUs, summing to 22 min.", "VASP, SCAN single point with band energies (12 atoms, 200 k-points, bands at 180 k-points, spin-polarised): 15 min on 16 vCPUs (AMD EPYC).", "Together these used 25 vCPU-hours."]}}